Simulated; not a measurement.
{"formula": "LaTc2C2", "space_group": "Fddd", "property": "optical response and colour of a metal", "method": {"name": "r²SCAN", "program": "dft", "known_error": "In our tests on 21 metals, its reflectance near 633 nm missed the measured one by 4 percentage points in the median, but by 19 to 28 in copper, TiN and AuAl₂, and in an earlier test by 38 in VN."}, "notes": ["The spectrum is that of independent particles, without local fields or spin–orbit coupling. The free electrons' damping isn't calculated, but taken as 0.1 eV. The transitions between bands are smeared by 0.1 eV, and their lifetimes, which would smooth peaks and dips, are left out.", "A reflectance is a flat surface's at normal incidence, and the colour is that of its mirror reflection in daylight. They and ε are means over polarisations. The film is free-standing and has that mean ε, and the sunlight is AM1.5G. The sphere is far smaller than the wavelength, and a value for a range is a mean over photon energy. The dip is the lowest clear local minimum from 390 to 750 nm, and its place is only rough.", "r²SCAN misplaces the f levels of La, so the transitions from or to them are unreliable.", "The lowest plasmon is taken as the first energy at which ε₁ rises through zero with an ε₂ under 2, or under 5 if that zero is sharp. The strongest peak of energy loss can lie far higher. Over 8 eV ε₁ often grazes zero, so the plasmon can be many eV wide, and another zero could have counted. Its energy hasn't been tested against measurement."], "values": {"unscreened_plasma_energy_of_free_electrons_eV": 2.63, "least_unscreened_plasma_energy_over_polarisations_eV": 2.19, "polarisation_of_plasmon_and_onset": "along b", "lowest_plasmon_eV": 14.65, "interband_onset_eV": null, "reflectance_percent": {"450 nm": 44, "550 nm": 46, "633 nm": 54, "650 nm": 53}, "permittivity_at_633_nm": {"ε1": 2.2, "ε2": 22}, "dip_in_reflectance": {"wavelength_nm": 470, "reflectance_percent": 43}, "interband_ε2": {"0.5 eV": 48, "0.75 eV": 26, "1 eV": 29, "1.25 eV": 28, "1.5 eV": 24, "2 eV": 21, "3 eV": 16, "5 eV": 9.6}, "colour_CIELAB": {"L*": 75, "a*": 5, "b*": 4, "C*": 7}, "sunlight_absorbed_by_an_opaque_piece_percent": 48, "daylight_through_a_10_nm_film_percent": 28, "width_of_hyperbolic_range_eV": 0.0, "absorption_of_a_small_sphere_in_water_um2_per_um3": {"400 to 700 nm": 12, "700 to 1350 nm": 4.2}, "mean_interband_ε2_from_800_to_2500_nm": 29}, "structure": {"origin_choice": 2, "cell": {"a": 6.659, "b": 8.972, "c": 9.668}, "sites": [["La", "8a", 0.125, 0.125, 0.125], ["Tc", "16g", 0.125, 0.125, 0.4859], ["C", "16f", 0.125, 0.4405, 0.125]], "relaxed_in": "r²SCAN", "starting_structure": "a calculated one, made by putting other elements into a structure from the Materials Project or the Crystallography Open Database and relaxing it with the learned potential PET-OMat"}, "ground_state": {"method": "r²SCAN", "program": "dft", "energy_above_hull_meV_per_atom": 21, "magnetic_order": "none"}, "notes_on_the_results": {"notes": ["The free electrons' plasma energy is 2.63 eV (2.2 along a, 3.3 along b and 2.2 along c). The plasmon is given for light polarised along b, where the crystal conducts best. That polarisation's ε₁ first rises through zero at 0.84 eV, but with an ε₂ of 35 that is too damped to count as a plasmon. The lowest zero that is sharp, or has little loss, is the plasmon at 14.65 eV.", "For light polarised along b, the ε₂ of the transitions between bands is already over 1 at 0.3 eV, the lowest energy that is looked at, so no onset is given. A clear window, in which it stays under 1 just above the plasmon, is looked for only where the plasmon lies under 5 eV.", "At 633 nm, by axis, ε is 4.4 + 26i along a, −3.8 + 25i along b and 6.0 + 16i along c. Depending on the polarisation, it reflects 55% along a, 60% along b and 45% along c, a contrast of 15 points.", "The absorption of a small sphere of it in water has no strong, clear peak between 0.5 and 5 eV, but rises to 50 μm² per μm³ by 5 eV. The sphere's plasmon needs ε₁ near −3.5 and a small ε₂.", "From 5.45 eV to 6.53 eV, ε₁ is negative for one polarisation and positive for another, and that is the widest of several such stretches. But to count as hyperbolic it has to be larger in size than ε₂ in both, and no such range is 0.05 eV wide. Within that stretch it comes nearest at 5.84 eV, where ε is −0.07 + 9.7i along a, 1.0 + 9.5i along b and −1.5 + 10i along c."]}, "run_times": {"this_property": ["r²SCAN single point with independent-particle optics (10 atoms, 8×8×8 k-mesh, 139 bands, k·p interpolation between the k-points): 2.7 min on 4 vCPUs (Intel Xeon)."]}}